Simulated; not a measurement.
{"formula": "Bi4(P2S6)3", "space_group": "P2_1/c", "property": "one free layer's structure and bands, and the energy to peel it off the crystal", "method": {"name": "r²SCAN+rVV10, with HSE06 for the gap that is marked so", "program": "dft", "known_error": "In our tests its exfoliation energies lay within the wide scatter of measurements for three crystals and 35% under the one measurement for a fourth, the gaps of 11 monolayers were on average a fifth narrower than tunnelling spectra give on a substrate (which itself narrows them), and the ionisation energies of three dichalcogenides were within 0.15 eV of the usual values on a substrate, so that with the narrow gaps their affinities came out 0.4 to 0.6 eV too large, while wide-gap BN's ionisation energy was 1.5 eV too small. Those tests were all without HSE06."}, "notes": ["Here k is in the reciprocal vectors of the layer's cell.", "The layer's other figures leave out spin–orbit coupling.", "The layer was relaxed with about 14 Å of vacuum between its images, keeping its symmetry, and wasn't tested for distortions or unstable vibrations. Its cell is converged to about 0.3% by its stress, with any steps made between relaxations in fixed cells.", "The space group and the ground state are the bulk crystal's, as are the sizes of the errors in the later notes, though their warnings about the method hold for the layer too.", "The remaining notes are on the crystal's structure and ground state.", "Without spin–orbit coupling, the gap in r²SCAN+rVV10 of a compound of Pb, Bi or Po can be far wider than the real one, as it is in PbTe and Bi₂Te₃.", "With spin–orbit coupling a gap in r²SCAN+rVV10 is usually too narrow, so it needn't be nearer the real one than the gap without."], "caution": "Some of these results are doubtful; see the notes after them.", "structure": {"free_layer": {"layer_group_in_its_standard_setting": "p-1", "cell": {"a": 7.263, "b": 9.326, "gamma": 88.6}, "columns": ["element", "x", "y", "height_Å"], "atoms": [["Bi", 0.0951, 0.693, -3.115], ["Bi", 0.8073, 0.254, -2.816], ["Bi", 0.1927, 0.746, 2.816], ["Bi", 0.9049, 0.307, 3.115], ["P", 0.3588, 0.4234, -3.726], ["P", 0.5772, 0.5598, -2.829], ["P", 0.9416, 0.9617, -0.971], ["P", 0.0584, 0.0383, 0.971], ["P", 0.4228, 0.4402, 2.829], ["P", 0.6412, 0.5766, 3.726], ["S", 0.2573, 0.528, -5.306], ["S", 0.7726, 0.5571, -4.271], ["S", 0.4694, 0.2259, -4.04], ["S", 0.1129, 0.0217, -2.438], ["S", 0.4559, 0.7481, -2.345], ["S", 0.1699, 0.4317, -2.164], ["S", 0.6647, 0.4428, -1.191], ["S", 0.6889, 0.0622, -1.107], ["S", 0.9235, 0.7464, -0.726], ["S", 0.0765, 0.2536, 0.726], ["S", 0.3111, 0.9378, 1.107], ["S", 0.3353, 0.5572, 1.191], ["S", 0.8301, 0.5683, 2.164], ["S", 0.5441, 0.2519, 2.345], ["S", 0.8871, 0.9783, 2.438], ["S", 0.5306, 0.7741, 4.04], ["S", 0.2274, 0.4429, 4.271], ["S", 0.7427, 0.472, 5.306]], "relaxed_in": "r²SCAN+rVV10"}, "bulk_crystal": {"cell": {"a": 9.164, "b": 7.197, "c": 21.93, "beta": 112.74}, "sites": [["Bi", "4e", 0.0757, 0.0786, 0.3349], ["Bi", "4e", 0.3899, 0.1952, 0.6488], ["P", "4e", 0.0735, 0.0554, 0.1436], ["P", "4e", 0.2496, 0.671, 0.6866], ["P", "4e", 0.4229, 0.5639, 0.9521], ["S", "4e", 0.1205, 0.1465, 0.0655], ["S", "4e", 0.1422, 0.0585, 0.8792], ["S", "4e", 0.1456, 0.2506, 0.7172], ["S", "4e", 0.1667, 0.6331, 0.1136], ["S", "4e", 0.2055, 0.5869, 0.9554], ["S", "4e", 0.225, 0.7388, 0.2694], ["S", "4e", 0.424, 0.1171, 0.3813], ["S", "4e", 0.4644, 0.5605, 0.7017], ["S", "4e", 0.4739, 0.1889, 0.0514]], "relaxed_in": "r²SCAN+rVV10", "starting_structure": "a guess, made by putting other elements into another crystal's structure, and relaxing or resizing it with learned potentials"}}, "values": {"exfoliation_energy_meV_per_Å2": 36.9, "exfoliation_energy_meV_per_atom": 87, "exfoliation_energy_without_relaxing_the_layer_meV_per_Å2": 46.7, "layer_band_gap_eV": 2.36, "layer_gap_is_direct": null, "layer_least_direct_gap_eV": 2.37, "layer_least_direct_gap_at": "Γ", "layer_band_gap_hse06_eV": 2.83, "layer_band_gap_with_spin_orbit_eV": 1.86, "layer_ionisation_energy_eV": 6.26, "layer_electron_affinity_eV": 3.9, "layer_magnetic_order": "none", "layer_thickness_between_outermost_nuclei_Å": 10.61, "layer_strain_when_freed_percent": {"least": 0.0, "greatest": 2.7}, "layer_spacing_in_the_crystal_Å": 10.11, "shortest_contact_between_layers_Å": 3.14}, "ground_state": {"method": "r²SCAN+rVV10", "program": "dft", "energy_above_hull_meV_per_atom": 0, "magnetic_order": "none"}, "notes_on_the_results": {"notes": ["The layer's gap comes out indirect, with its valence top at k = (0.5, 0) and its conduction bottom at a point near k = (0, 0.06), but by under 0.1 eV, too little for the method to settle.", "In HSE06, by the DFT code, at the same positions and without spin–orbit coupling, the layer's gap is 2.83 eV, direct or nearly so. The crystal's gap in HSE06 is 2.46 eV.", "In the DFT code's r²SCAN+rVV10, the layer's gap is 1.86 eV with spin–orbit coupling and 2.36 eV without.", "The shortest contact between the crystal's layers is Bi–S, which may be partly a chemical bond, unlike those in the van der Waals crystals of our tests.", "The remaining notes are on the crystal's structure and ground state.", "The ground state's band edges weren't searched for again with spin–orbit coupling, so its gap with that may be too wide."]}, "run_times": {"this_property": ["r²SCAN+rVV10 single point, 9 runs: from 9 s (28 atoms, 12 k-points, cell with vacuum) to 37 s (56 atoms, 24 k-points) on 16 vCPUs, summing to 3.0 min.", "r²SCAN+rVV10 relaxation in a fixed cell, 6 runs (28 atoms, 12 k-points, cell with vacuum): from 16 s (6 steps) to 28 s (8 steps) on 16 vCPUs (AMD EPYC), summing to 2.1 min.", "r²SCAN+rVV10 single point with band energies, 12 runs (28 atoms, cell with vacuum): from 20 s (8 k-points, bands at 30 k-points) to 78 s (12 k-points, bands at 45 k-points) on 16 vCPUs, summing to 7.8 min.", "HSE06 single point with band energies, 2 runs (4 k-points): 61 s (56 atoms, bands at 3 k-points) and 2.0 min (28 atoms, bands at 4 k-points, cell with vacuum) on 32 vCPUs (Intel Xeon).", "r²SCAN+rVV10+SOC single point with band energies, 2 runs (28 atoms, 9 k-points, cell with vacuum): 31 s (bands at 14 k-points) and 80 s (with a search for the band edges over many further k-points) on 16 vCPUs.", "Together these used 5.6 vCPU-hours."]}}